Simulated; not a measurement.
{"formula": "GeSi", "space_group": "P6_3mc", "property": "spontaneous polarisation and its reversal", "method": {"name": "r²SCAN, with a search for a non-polar structure from which the Berry phase could be followed, at 0 K", "program": "The DFT code, with our own scripts for that search", "known_error": "In our tests on eight crystals a second program repeated the reference's energy within about 4 meV per atom, but those references all had sound paths to their crystals, and lay less than 200 meV per atom above them."}, "notes": ["The reference was relaxed with its symmetry held, and is given with its own axes, origin and order of sites.", "The search went on to far references, which take a large shear, or a shift of over 1.2 Å for some atom or 0.56 Å as a root mean square.", "References were sought only in the crystal's primitive cell. An antipolar order that needs a larger cell wasn't tried, and could lie far lower, even below the crystal."], "caution": "Some of these results are doubtful; see the notes after them.", "values": {"spontaneous_polarisation_μC_per_cm2": null, "switching_barrier_upper_bound_meV_per_atom": null, "polar_well_depth_upper_bound_meV_per_atom": null, "ideal_switching_field_upper_bound_MV_per_cm": null, "reference_energy_above_the_crystal_meV_per_atom": 436, "reference_structure": {"space_group": "P6_3/mmc", "cell": {"a": 4.225, "c": 5.401}, "sites": [["Ge", "2c", "1/3", "2/3", 0.25], ["Si", "2d", "1/3", "2/3", 0.75]]}}, "structure": {"cell": {"a": 3.905, "c": 6.454}, "sites": [["Ge", "2b", "1/3", "2/3", 0], ["Si", "2b", "1/3", "2/3", 0.374]], "relaxed_in": "r²SCAN", "starting_structure": "a calculated one from the Materials Project"}, "ground_state": {"method": "r²SCAN", "program": "dft", "energy_above_hull_meV_per_atom": 28, "magnetic_order": "none"}, "notes_on_the_results": {"notes": ["No polarisation or barrier is given. The reference is a non-polar structure halfway to the reversed crystal, but it has no gap, or one under 0.15 eV, in r²SCAN (whose gaps are usually too narrow). Each atom is taken straight to a nearby place of its kind in the reversed copy, so routes on which a group turns far, and most on which layers slide, aren't tried.", "The reference lies so high that it says little of how firmly the crystal is polar, and no depth is given for the polar well.", "A far one, in space group Fm-3m, lies 427 meV per atom above the crystal. It gives no polarisation, since it has no gap, or one under 0.15 eV, in r²SCAN (whose gaps are usually too narrow).", "The remaining notes are on the crystal's structure and ground state.", "Another structure of this formula, one from the Materials Project in space group P2_1, lies 19 meV per atom below the crystal.", "At its size, the gap in r²SCAN is typically 20 to 40% too narrow, by our tests, and can be under half the real one."]}, "run_times": {"this_property": ["r²SCAN relaxation, 4 runs (4 atoms): from 9 s (567 k-points, 6 steps) to 17 s (216 k-points, 17 steps) on 4 vCPUs (AMD EPYC), summing to 54 s.", "r²SCAN relaxation, 2 runs (4 atoms, 4 steps): 8 s (3,328 k-points) and 11 s (2,916 k-points) on 16 vCPUs.", "Together these used 8.7 vCPU-minutes."]}}